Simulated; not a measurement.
{"material": "amorphous SiO₂/largely crystalline HfO₂ with an oxide layer of 75% Nb and 25% Te", "family": "dipole layers between amorphous silica and largely crystalline hafnia", "design": {"dopant": "Te", "codopant": "Nb", "share": 75}, "added_cations_1e14_per_cm2": {"Nb": 5.44, "Te": 1.81}, "method": "Learned potentials made this structure. NEP89 quenched the two films, and PET-MAD relaxed them, and then, with every mass set to 25 u, melted the middle of the stack at 5000 K, held it at 3200 K for 4.5 ps, cooled it to 1400 K in 9 ps and then to 100 K, and relaxed it. r²SCAN at 500 eV (PAW, Γ point, dipole correction) then relaxed it for up to 12 steps, towards 0.12 eV/Å. Atoms tagged 0 stayed where the potentials put them, and those tagged 2 moved as one body. The undoped stacks' and crystalline oxides' values were calculated beforehand in the DFT code, with the same PAW files. A threshold shift is the vacuum step of a blank, which is the same stack with a layer of HfO₂, less this stack's.", "check_against_measurements": "This method missed its check: for six elements, differences between mean shifts were 0.32 V off, where 0.25 was allowed and predicting no change gives 0.44. That supports a large change's direction, and not its size. The other quantities are unchecked. No measured shift was compared for Nb. No measured shift was compared for Te.", "limits": "There is no silicon channel, gate metal or fixed charge, and the layer was put at the interface by hand. The potentials have no explicit long-range electrostatics. PET-MAD's energies favour large dipoles more than r²SCAN's do, so it probably exaggerates differences between layers. The slab's free faces can set its gap. The melt's height is fixed by an assumed volume for each oxide, which the added thickness mostly repeats.", "note": "This is one small glass. Its step scatters from glass to glass by 0.6 to 1.2 V, depending on the layer, so only the mean of many is a prediction. A state's shares are as the DFT code divides it among the atoms, and another division would give other shares.", "zero_of_the_shifts": "The blank only adds HfO₂ to HfO₂, which should shift nothing, yet its vacuum step lies 0.26 ± 0.05 V from that of the stack with no layer, for an unknown cause. So the zero of these shifts is unsure by about that much, and those from the blank were mostly more negative than the measured ones.", "threshold_shift_of_all_cells_V": {"mean": -0.487, "standard_error": 0.064, "cells": 126, "mean_from_the_stack_with_no_layer": -0.21}, "r2SCAN": {"vacuum_step_hafnia_less_silica_eV": 0.158, "slab_gap_eV": 2.844, "highest_filled_state_shares": {"O": 0.95, "Si": 0.0, "Hf": 0.05, "Nb": 0.0, "Te": 0.0}, "lowest_empty_state_shares": {"O": 0.34, "Si": 0.02, "Hf": 0.0, "Nb": 0.35, "Te": 0.28}, "threshold_shift_V": -1.165, "largest_force_left_eV_per_angstrom": 0.041, "dopants": {"Nb": {"effective_coordination_number": 4.31, "oxygen_bond_angstrom": 1.888, "share_of_its_oxygens_on_Si": 0.2, "share_of_its_oxygens_on_Hf": 0.3}, "Te": {"effective_coordination_number": 3.63, "oxygen_bond_angstrom": 1.935, "share_of_its_oxygens_on_Si": 0.38, "share_of_its_oxygens_on_Hf": 0.38}}, "Si_O_Si_bridges": 44, "oxygens_on_one_Si": 7, "O_O_bonds": 0}, "structure_from_the_learned_potentials": {"cell_angstrom": [10.5, 10.5, 30.0], "elements": "O Si O Si O O O O O O Si O Si O O O O Si O Si O O O Si O O Si O O O O Si Si Si O O Si O Si O O O O O O O Si Si Si O Si O Si Si O Si O O O O Si O Si Si O O O O O O Si O O Hf O O Hf Hf Hf Hf O Hf O O Hf O Hf Hf Hf Hf O Hf O O O Hf O O Hf Hf O O O O O O O O O O O Hf Hf O O O O O Hf O Hf Hf O Hf Hf O O O Hf O O O O O O O Hf O O O O O O O O O O Nb Nb O O Te O O O O O O O Te O O O Nb O Nb O O Nb Nb O", "tags": "011100111010010010100100011001100000111000110001110100000111101111111011211212222112122221111221122112222122121211212221211211122221121111121211111111111111111111111111111", "positions_angstrom": [[3.092, 1.121, 7.697], [0.064, 8.976, 11.334], [5.406, 5.927, 9.774], [5.74, 8.884, 10.9], [2.183, 6.984, 5.906], [3.866, 6.94, 7.946], [1.843, 2.026, 9.901], [10.0, 8.382, 9.899], [3.39, 0.368, 11.25], [9.058, 6.115, 8.615], [2.837, 9.523, 10.544], [5.565, 9.463, 7.538], [1.804, 0.98, 8.662], [0.214, 6.09, 10.726], [3.583, 2.873, 5.883], [0.832, 9.074, 6.544], [8.548, 1.588, 10.498], [8.568, 6.41, 7.104], [2.007, 9.964, 9.24], [7.041, 9.083, 8.1], [3.903, 4.361, 8.18], [7.207, 4.851, 14.487], [1.005, 6.893, 8.217], [4.42, 4.039, 6.666], [9.868, 6.897, 6.215], [5.863, 7.536, 11.811], [9.302, 1.203, 11.873], [9.535, 0.22, 5.536], [8.294, 2.97, 8.165], [9.116, 4.043, 10.598], [4.213, 8.722, 10.312], [8.001, 0.454, 6.069], [0.483, 0.132, 6.271], [3.167, 1.306, 6.092], [6.786, 10.088, 5.331], [8.024, 4.979, 6.482], [1.824, 5.7, 11.428], [5.677, 4.798, 12.041], [5.581, 3.296, 11.428], [7.524, 7.674, 7.346], [7.779, 2.079, 5.89], [0.487, 0.898, 7.718], [6.846, 8.867, 9.689], [6.046, 2.276, 12.593], [7.997, 10.326, 7.598], [5.934, 3.531, 6.872], [3.774, 6.914, 6.302], [8.15, 2.996, 9.798], [2.861, 1.883, 11.191], [1.687, 8.715, 11.39], [7.532, 3.424, 6.814], [2.554, 6.511, 12.594], [3.947, 5.738, 9.053], [5.308, 9.598, 5.941], [4.627, 8.132, 5.59], [0.841, 7.464, 6.693], [4.285, 0.281, 5.524], [6.577, 3.237, 10.15], [8.276, 0.634, 13.026], [10.355, 0.065, 11.448], [1.008, 3.082, 12.949], [4.343, 5.45, 5.838], [10.308, 6.91, 9.305], [6.21, 6.083, 11.193], [4.072, 2.935, 10.991], [4.825, 6.59, 14.772], [1.422, 4.226, 11.872], [2.731, 5.75, 10.11], [9.984, 6.467, 15.672], [1.712, 0.873, 5.459], [9.209, 5.349, 11.574], [10.072, 2.422, 12.594], [3.675, 3.012, 22.662], [6.363, 8.059, 19.056], [1.141, 4.555, 17.307], [8.876, 8.258, 24.617], [1.201, 8.095, 19.27], [10.172, 3.007, 24.245], [2.261, 8.26, 23.144], [4.924, 3.008, 24.247], [6.396, 10.008, 22.855], [6.738, 1.446, 19.17], [5.064, 4.686, 20.784], [8.925, 6.507, 22.659], [8.918, 9.869, 20.525], [8.875, 1.26, 24.617], [10.172, 6.507, 24.245], [10.174, 10.007, 24.246], [7.51, 1.258, 23.141], [1.231, 4.803, 19.407], [2.548, 4.734, 21.02], [3.987, 2.936, 20.488], [2.595, 3.028, 19.064], [8.924, 10.006, 22.66], [3.627, 8.261, 24.62], [6.48, 4.773, 19.281], [0.558, 1.018, 17.312], [3.626, 4.764, 24.621], [2.26, 4.761, 23.145], [3.911, 6.453, 20.54], [7.724, 6.499, 19.066], [0.817, 4.758, 24.667], [3.626, 1.261, 24.62], [8.876, 4.759, 24.618], [1.147, 6.51, 22.856], [7.244, 9.932, 19.212], [8.926, 3.008, 22.659], [6.069, 8.257, 24.665], [9.818, 9.419, 18.559], [6.398, 3.007, 22.856], [10.284, 4.814, 20.895], [4.924, 10.007, 24.246], [1.274, 1.486, 19.292], [7.718, 8.185, 20.999], [6.068, 1.257, 24.668], [10.256, 8.328, 20.763], [1.147, 3.008, 22.858], [1.147, 10.01, 22.857], [7.511, 4.758, 23.142], [7.731, 1.349, 20.944], [2.259, 1.259, 23.145], [9.114, 6.528, 20.546], [6.828, 2.01, 15.057], [7.51, 8.258, 23.142], [3.768, 9.929, 20.5], [2.179, 10.1, 19.15], [5.016, 8.298, 20.62], [3.675, 10.009, 22.662], [4.923, 6.507, 24.245], [6.396, 6.507, 22.855], [3.676, 6.511, 22.661], [7.752, 4.758, 20.991], [9.311, 3.665, 15.985], [0.818, 8.258, 24.669], [5.395, 3.002, 18.888], [2.538, 1.298, 21.018], [9.175, 3.071, 20.562], [5.021, 1.025, 20.324], [10.191, 1.046, 20.476], [0.818, 1.257, 24.669], [2.158, 5.859, 15.339], [6.068, 4.757, 24.667], [2.479, 8.241, 20.976], [6.467, 7.756, 16.943], [9.724, 8.295, 12.527], [7.88, 3.157, 19.009], [4.507, 9.316, 18.307], [7.481, 3.626, 15.752], [0.421, 4.788, 15.735], [3.637, 8.783, 15.363], [1.773, 8.43, 17.26], [6.441, 0.671, 13.489], [7.721, 7.49, 14.484], [9.694, 5.48, 13.059], [0.071, 3.112, 19.128], [1.133, 8.092, 14.328], [7.84, 6.112, 11.148], [1.113, 3.522, 14.471], [6.036, 10.193, 11.78], [3.13, 9.699, 16.999], [8.084, 1.046, 17.397], [5.188, 6.358, 18.945], [9.459, 9.424, 15.459], [2.772, 7.242, 14.427], [2.49, 6.487, 19.13], [9.554, 0.002, 17.081], [10.496, 6.472, 19.009], [2.16, 1.996, 12.636], [6.437, 6.537, 15.585], [9.607, 7.828, 14.406], [6.587, 4.871, 16.944]]}, "structure_after_r2SCAN": {"cell_angstrom": [10.5, 10.5, 30.0], "elements": "O Si O Si O O O O O O Si O Si O O O O Si O Si O O O Si O O Si O O O O Si Si Si O O Si O Si O O O O O O O Si Si Si O Si O Si Si O Si O O O O Si O Si Si O O O O O O Si O O Hf O O Hf Hf Hf Hf O Hf O O Hf O Hf Hf Hf Hf O Hf O O O Hf O O Hf Hf O O O O O O O O O O O Hf Hf O O O O O Hf O Hf Hf O Hf Hf O O O Hf O O O O O O O Hf O O O O O O O O O O Nb Nb O O Te O O O O O O O Te O O O Nb O Nb O O Nb Nb O", "tags": "011100111010010010100100011001100000111000110001110100000111101111111011211212222112122221111221122112222122121211212221211211122221121111121211111111111111111111111111111", "positions_angstrom": [[3.092, 1.121, 7.697], [0.025, 8.872, 11.362], [5.386, 5.908, 9.781], [5.695, 8.827, 10.843], [2.183, 6.984, 5.906], [3.866, 6.94, 7.946], [1.854, 2.017, 9.894], [9.993, 8.342, 9.886], [3.366, 0.3, 11.234], [9.058, 6.115, 8.615], [2.797, 9.46, 10.531], [5.565, 9.463, 7.538], [1.804, 0.98, 8.662], [0.176, 6.009, 10.692], [3.583, 2.873, 5.883], [0.832, 9.074, 6.544], [8.501, 1.481, 10.424], [8.568, 6.41, 7.104], [1.99, 9.955, 9.226], [7.041, 9.083, 8.1], [3.903, 4.361, 8.18], [7.156, 4.345, 14.564], [1.005, 6.893, 8.217], [4.42, 4.039, 6.666], [9.868, 6.897, 6.215], [5.854, 7.51, 11.796], [9.206, 1.058, 11.818], [9.535, 0.22, 5.536], [8.294, 2.97, 8.165], [9.075, 3.965, 10.577], [4.162, 8.64, 10.272], [8.001, 0.454, 6.069], [0.483, 0.132, 6.271], [3.167, 1.306, 6.092], [6.786, 10.088, 5.331], [8.024, 4.979, 6.482], [1.781, 5.553, 11.387], [5.706, 4.744, 12.041], [5.581, 3.227, 11.467], [7.524, 7.674, 7.346], [7.779, 2.079, 5.89], [0.487, 0.898, 7.718], [6.834, 8.79, 9.662], [6.042, 2.195, 12.622], [7.997, 10.326, 7.598], [5.934, 3.531, 6.872], [3.774, 6.914, 6.302], [8.108, 2.916, 9.792], [2.852, 1.818, 11.192], [1.66, 8.64, 11.379], [7.532, 3.424, 6.814], [2.502, 6.308, 12.572], [3.947, 5.738, 9.053], [5.308, 9.598, 5.941], [4.627, 8.132, 5.59], [0.841, 7.464, 6.693], [4.285, 0.281, 5.524], [6.542, 3.157, 10.156], [8.177, 0.466, 12.94], [10.311, -0.04, 11.439], [0.888, 2.926, 12.879], [4.343, 5.45, 5.838], [10.309, 6.886, 9.3], [6.193, 6.048, 11.198], [4.055, 2.889, 11.057], [4.648, 6.119, 14.696], [1.282, 4.104, 11.823], [2.694, 5.662, 10.072], [9.819, 6.036, 15.663], [1.712, 0.873, 5.459], [9.164, 5.298, 11.495], [9.954, 2.301, 12.503], [3.225, 2.327, 22.595], [5.979, 7.403, 19.052], [1.034, 3.969, 17.325], [8.426, 7.573, 24.55], [0.791, 7.418, 19.194], [9.723, 2.322, 24.178], [1.811, 7.575, 23.077], [4.475, 2.323, 24.18], [5.946, 9.323, 22.788], [6.319, 0.778, 19.089], [4.631, 4.026, 20.712], [8.475, 5.822, 22.592], [8.51, 9.197, 20.461], [8.426, 0.575, 24.55], [9.722, 5.822, 24.178], [9.724, 9.322, 24.179], [7.06, 0.573, 23.074], [0.83, 4.13, 19.396], [2.13, 4.056, 20.971], [3.577, 2.256, 20.443], [2.186, 2.335, 19.036], [8.475, 9.322, 22.593], [3.177, 7.576, 24.553], [6.045, 4.116, 19.214], [0.207, 0.352, 17.273], [3.176, 4.079, 24.554], [1.81, 4.076, 23.078], [3.499, 5.799, 20.489], [7.32, 5.829, 19.019], [0.367, 4.073, 24.6], [3.176, 0.576, 24.552], [8.426, 4.074, 24.551], [0.698, 5.825, 22.789], [6.844, 9.275, 19.172], [8.476, 2.323, 22.592], [5.619, 7.572, 24.598], [9.422, 8.723, 18.471], [5.948, 2.322, 22.789], [9.85, 4.137, 20.851], [4.474, 9.322, 24.179], [0.844, 0.827, 19.25], [7.294, 7.508, 20.924], [5.618, 0.572, 24.601], [9.836, 7.653, 20.685], [0.697, 2.323, 22.791], [0.697, 9.325, 22.79], [7.061, 4.073, 23.074], [7.295, 0.719, 20.852], [1.81, 0.574, 23.078], [8.704, 5.85, 20.486], [6.737, 1.579, 15.058], [7.06, 7.573, 23.075], [3.361, 9.266, 20.466], [1.779, 9.44, 19.081], [4.6, 7.631, 20.598], [3.225, 9.324, 22.594], [4.474, 5.822, 24.178], [5.946, 5.822, 22.788], [3.226, 5.826, 22.594], [7.316, 4.058, 20.91], [9.183, 3.262, 16.116], [0.368, 7.573, 24.602], [4.974, 2.338, 18.831], [2.109, 0.607, 20.961], [8.728, 2.412, 20.48], [4.607, 0.362, 20.274], [9.755, 0.377, 20.411], [0.368, 0.572, 24.602], [2.007, 5.439, 15.391], [5.618, 4.072, 24.6], [2.047, 7.586, 20.902], [6.193, 7.208, 16.917], [9.662, 8.137, 12.488], [7.467, 2.507, 18.865], [4.127, 8.721, 18.316], [7.359, 3.16, 15.884], [0.283, 4.397, 15.814], [3.44, 8.327, 15.435], [1.492, 7.788, 17.206], [6.347, 0.504, 13.414], [7.539, 6.96, 14.437], [9.574, 5.452, 13.004], [-0.344, 2.46, 19.06], [0.933, 7.622, 14.331], [7.812, 6.073, 11.067], [0.907, 3.264, 14.418], [5.96, 10.195, 11.615], [2.75, 9.163, 17.059], [7.718, 0.365, 17.354], [4.784, 5.728, 18.892], [9.189, 8.906, 15.337], [2.6, 6.85, 14.491], [2.08, 5.824, 19.092], [9.195, -0.652, 17.016], [10.088, 5.788, 18.941], [2.085, 1.888, 12.599], [6.233, 6.025, 15.541], [9.42, 7.314, 14.281], [6.279, 4.359, 16.922]]}, "run_times": ["melt and quench of 2 cells with the learned potential PET-MAD, 64 runs (171 atoms): 3,088 to 7,959 s each on 4 vCPUs (AMD EPYC, Intel Xeon).", "r²SCAN relaxation, 128 runs (171 atoms): 127 to 1,144 s each on 16 vCPUs (AMD EPYC, Intel Xeon).", "HSE06 single point, 4 runs (171 atoms): 452 to 833 s each on 16 vCPUs (AMD EPYC, Intel Xeon)."]}